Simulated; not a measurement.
{"step": "CH3C(O)O* + O* → CH2C(O)O* + OH*", "face": "Co(0001)", "about": "Part of a network of reactions for the thermal atomic layer deposition of Co on itself. The slab was cut from the crystal at rev-vdW-DF2's lattice (a = 2.478, c = 4.003 Å), and is 6.0 Å thick, with its lowest 50% of atoms held. It's a magnet in rev-vdW-DF2, with up to 1.7 μB on an atom, and the learned potentials that proposed its structures take no spin. In rev-vdW-DF2's tests of this slab with Cl, CO and an adatom, a finer k-mesh than the energies' moved an energy of adsorption by up to 0.02 eV (1.2%), a wider cell (where the site was the same) by 0.01 eV (0.7%), and more held layers by 0.02 eV (0.9%), where the percentages are of those energies' mean size. r²SCAN+rVV10 makes the clean slab a stronger magnet than rev-vdW-DF2 does (1.80 μB an atom against 1.67), and can stand apart on it: counted from CH₄ and H₂, it puts a C atom 0.67 eV higher, against at most 0.13 on the pure metals without spin.", "method": "Plane-wave PAW DFT in our DFT code. rev-vdW-DF2 made the structures and vibrations, from starts that learned potentials proposed, and r²SCAN+rVV10, optB88-vdW and RPBE are single points on those structures. optB88-vdW is close kin to rev-vdW-DF2, so their agreement shows little, and RPBE has no dispersion, so it binds large fragments too weakly. A star marks what is adsorbed. Each fragment is alone in its cell on a clean face, where a film that grows is crowded and rough. Energies are electronic, with no zero-point energy unless they say so. The slab is Co64, with its lowest 32 atoms held, in a cell of 0.85 nm² by 22.5 Å, with a dipole correction. Its k-mesh is 2×2 shifted for structures and 3×3 shifted for energies, which are extrapolated from a Gaussian smearing of 0.2 eV. Each energy had a search for lower electronic states. rev-vdW-DF2's also tested for a magnet, and the other methods have spin only where it found one. Wavenumbers are with the slab held still, so by the reduced mass the stretch of a bond to one of its atoms is too low, by up to about half where that atom is much the lighter. Reactants and products are each at their lowest found, and apart, from runs that aren't among those timed here. Atoms count as bonded within 1.22 times the sum of their covalent radii plus 0.1 Å, and hollows of different stacking aren't told apart.", "search": "The learned potential PET-MAD began 18 scans and 40 guesses with the bonds half made, and refined the lowest, which it also tried at 24 other places. Another learned potential climbed from 32 copies of the lowest tops. DFT tried 4 of the lowest paths, and a lower one may exist. Moves between sites and conformers are taken to be faster than the step. One calculator jumped between all these structures, which is the likely cause of any warning on its trajectory's energy.", "known_errors": ["Against 15 barriers of small molecules on Ru, Rh, Ir and NiAl, derived from measurements (three are those of functionals that match molecular beams, one of them RPBE), the mean absolute error was 0.41 eV (46% of the mean size) in rev-vdW-DF2, 0.50 (55%) in r²SCAN+rVV10, 0.35 (39%) in optB88-vdW and 0.16 (18%) in RPBE. On average rev-vdW-DF2 put the 7 from the gas 0.56 eV (77%) too low, the 5 splittings on the surface 0.29 eV (31%) too low and the 3 recombinations 0.28 eV (22%) too high. In rev-vdW-DF2, 29 differences between them of over 0.2 eV (0.87 on average) were 58% off, and 86% had the right sign. So rev-vdW-DF2 missed our pass mark (0.2 eV and 25%, with differences under 50% off and 85% right in sign). RPBE met it. Trends between faces are barely tested. No measured case had a halogen, a precursor or a large ligand, or was on Mo or a silicide.", "A random 162 steps were searched again on PET-MAD alone, about three times as hard and from another seed. In rev-vdW-DF2 its top was over 0.1 eV lower (about 14% of a typical barrier) in 24, and that much higher in 11. Only 10 of the lower ones were converged saddles that lead to the products, and those were at most 0.5 eV lower.", "As a test of the program alone, VASP made r²SCAN+rVV10 single points on the same structures for 1099 steps of smaller fragments without spin. Its barriers differed from our DFT code's by a mean 0.004 eV (0.6% of their mean size), and by at most 0.03."], "outcome": "The top is a saddle that was converged on DFT's forces, with a negative curvature along its mode. DFT relaxations from its two sides gave the structures before and after it. Those could stop at 0.05 eV/Å, so either may be a shelf and no true minimum.", "top_above_the_reactants_eV": {"rev-vdW-DF2": 1.36, "r²SCAN+rVV10": 0.94, "optB88-vdW": 1.4, "RPBE": 1.68, "range": "0.74 eV, 55% of their mean size (0.46 eV without RPBE)"}, "reaction_energy_eV": {"rev-vdW-DF2": 0.8, "r²SCAN+rVV10": 0.36, "optB88-vdW": 0.92, "RPBE": 1.33, "range": "0.97 eV, 114% of their mean size (0.56 eV without RPBE)", "signs": "agree"}, "rates": {"about": "By transition-state theory, at kT/h over the highest in free energy of the top and the two sides, with no tunnelling, diffusion or count of equivalent paths. Where two fragments meet, a constant is per site, and is to be multiplied by both coverages. The adsorbate's atoms vibrate harmonically on a rigid slab, with imaginary modes and those under 50 cm⁻¹ raised to that, which understates the entropy of what is loosely bound.", "°C": [200, 300, 400], "forward": {"rev-vdW-DF2_zero_point_change_to_the_top_eV": -0.11, "rev-vdW-DF2_prefactor_over_the_top_at_300_°C_per_s": "2.7e+11", "log10_rate_constant_per_s": {"rev-vdW-DF2": [-1.8, 0.5, 2.1], "r²SCAN+rVV10": [2.6, 4.2, 5.3], "optB88-vdW": [-2.3, 0.1, 1.8], "RPBE": [-5.3, -2.4, -0.3], "range": [7.9, 6.6, 5.6], "range_without_RPBE": [4.9, 4.1, 3.5]}}, "backward": {"rev-vdW-DF2_zero_point_change_to_the_top_eV": -0.03, "rev-vdW-DF2_prefactor_over_the_top_at_300_°C_per_s": "3.0e+12", "log10_rate_constant_per_s": {"rev-vdW-DF2": [6.8, 7.8, 8.5], "r²SCAN+rVV10": [6.7, 7.7, 8.4], "optB88-vdW": [7.6, 8.5, 9.0], "RPBE": [9.1, 9.7, 10.1], "range": [2.4, 2.0, 1.7], "range_without_RPBE": [0.9, 0.8, 0.6]}}}, "in_rev-vdW-DF2": {"apart": {"CH3C(O)O*": "O to 1 Co (×2)", "O*": "O to 3 Co", "CH2C(O)O*": "C to 1 Co (×2); O to 2 Co; O to 1 Co", "OH*": "O to 3 Co"}, "along_the_path": {"before": {"eV_against_the_top_on_the_structures_mesh": -1.34, "parting_C1–H3_Å": 1.1, "forming_H3–O8_Å": 3.87, "bonded": "O to 1 Co (×2); O to 3 Co"}, "top": {"eV_against_the_top_on_the_structures_mesh": 0.0, "parting_C1–H3_Å": 1.71, "forming_H3–O8_Å": 1.07, "bonded": "O to 1 Co; O to 2 Co; O to 3 Co"}, "after": {"eV_against_the_top_on_the_structures_mesh": 0.0, "parting_C1–H3_Å": 1.85, "forming_H3–O8_Å": 1.03, "bonded": "O to 1 Co; O to 2 Co; O to 3 Co"}}, "at_the_top": {"bonds_to_the_slab_Å": {"O6–Co(s)": [1.95], "O7–Co(s)": [1.94, 2.2], "O8–Co(s)": [1.92, 1.94, 2.01]}, "own_bonds_Å": {"C1–H2": 1.09, "C1–H4": 1.09, "C1–C5": 1.39, "C5–O6": 1.3, "C5–O7": 1.37, "H3–O8": 1.07}, "bader_charge_e": -1.65, "bader_charges_e": {"C1": -0.12, "H2": 0.05, "H3": 0.53, "H4": 0.05, "C5": 1.19, "O6": -1.12, "O7": -1.11, "O8": -1.11}, "work_function_eV": {"clean": 5.21, "with_it": 5.09}, "d_band_centre_of_the_bonded_atoms_when_clean_eV": -1.39, "moment_of_the_cell_μB": {"clean": 106.89, "with_it": 107.4}, "largest_move_of_a_slab_atom_Å": 0.17, "wavenumbers_cm-1": "137i 90 106 145 215 289 303 335 474 530 616 631 671 702 876 950 992 1054 1170 1332 1450 1922 3069 3167", "structure_Å": "C1 0.00 0.00 3.47; H2 0.18 1.02 3.81; H3 -1.16 0.42 2.29; H4 -0.43 -0.72 4.16; C5 0.73 -0.48 2.39; O6 0.80 -1.72 2.03; O7 1.29 0.44 1.54; O8 -1.58 0.63 1.33; Co(s) 1.00 -2.26 0.17; Co(s) 2.31 -0.12 0.00; Co(s) 1.03 2.07 0.08; Co(s) -2.79 -0.15 0.05; Co(s) -0.27 -0.11 0.00; Co(s) -1.51 2.11 0.07"}}, "run_times": ["a search for a fragment's poses with the learned potential PET-MAD (71 atoms): 745 s on 16 vCPUs (Intel Xeon).", "a search for a step's saddles with the learned potential PET-MAD (72 atoms): 1,461 s on 16 vCPUs (Intel Xeon).", "rev-vdW-DF2 search for a saddle and its ends in our DFT code, with the learned potential PET-MAD choosing the steps, 2 runs (72 atoms): 826 to 4,517 s each on 16 vCPUs (AMD EPYC, Intel Xeon).", "rev-vdW-DF2 relaxation of a slab in our DFT code (64 atoms): 82 s on 16 vCPUs (Intel Xeon).", "rev-vdW-DF2 single point on a slab in our DFT code, with a search for lower electronic states, 3 runs (64 to 72 atoms): 138 to 294 s each on 16 vCPUs (AMD EPYC, Intel Xeon).", "r²SCAN+rVV10 single point on a slab in our DFT code, with a search for lower electronic states, 2 runs (64 to 72 atoms): 241 to 541 s each on 16 vCPUs (AMD EPYC).", "optB88-vdW single point on a slab in our DFT code, with a search for lower electronic states, 2 runs (64 to 72 atoms): 257 to 277 s each on 16 vCPUs (AMD EPYC, Intel Xeon).", "RPBE single point on a slab in our DFT code, with a search for lower electronic states, 2 runs (64 to 72 atoms): 124 to 197 s each on 16 vCPUs (AMD EPYC, Intel Xeon).", "searches for saddles and their ends with a learned potential, and not DFT (72 atoms): 17 s on one shared H100.", "rev-vdW-DF2 force constants of an adsorbate by finite differences in our DFT code, 2 runs (72 atoms): 484 to 821 s each on 16 vCPUs (AMD EPYC)."]}